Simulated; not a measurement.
{"formula": "ZnAs", "space_group": "Cm", "property": "relaxed structure and formation energy", "method": {"name": "r²SCAN", "program": "dft", "known_error": "On compounds other than oxides and halides in our tests, it missed measured formation enthalpies by 0.06 eV per atom and volumes by 1.6% on average. Its competing phases and elements may have used any of our builds. Put on one zero, their energies agreed within 0.13 meV per atom in nine of ten, but about one magnetic run in fifty ended in another state."}, "notes": ["The hull is built from a list of measured and predicted phases of these elements, in the same method. Most of those were relaxed by a learned potential and then loosely by DFT, which in a few left the potential's cell as it was.", "The states at the Fermi level are averaged over about 0.1 eV.", "A label such as Zn1 counts that element's sites, in the structure's order.", "The formation energy is relative to hcp Zn and black As (not its usual form)."], "values": {"formation_energy_eV_per_atom": -0.152, "energy_above_hull_meV_per_atom": 70, "cohesive_energy_eV_per_atom": 2.32, "band_gap_eV": 0.0, "states_at_fermi_level_per_eV_per_atom": 0.09, "unenhanced_sommerfeld_coefficient_mJ_per_K2_per_mol_of_atoms": 0.21, "density_g_per_cm3": 5.65, "volume_Å3_per_atom": 20.61, "magnetic_order": "none", "dimensions_of_bonding": 3, "is_polar": true, "nearest_neighbours_Å": {"Zn–As": 2.41}, "neighbours": {"Zn1": "4 As (2 at 2.41, 1 at 2.49 and 1 at 2.65 Å) and 2 Zn at 2.95 and 2.97 Å [ZnAs₄, with angles of 60, 110, 118 and 122°]", "Zn2": "4 As (2 at 2.46, 1 at 2.59 and 1 at 2.60 Å) and 2 Zn at 2.95 and 2.97 Å [ZnAs₄, with angles of 80, 112, 114 and 118°]", "As1": "4 Zn (2 at 2.41, 1 at 2.49 and 1 at 2.60 Å) and 1 As at 2.57 Å", "As2": "4 Zn (2 at 2.46, 1 at 2.59 and 1 at 2.65 Å) and 1 As at 2.57 Å"}, "lowest_mixture_of_other_formulas": [{"formula": "Zn3As2", "space_group": "I4_1/acd", "share_of_atoms": 0.625, "formation_energy_eV_per_atom": -0.221, "structure_is_from": "the Materials Project"}, {"formula": "ZnAs2", "space_group": "P2_1/c", "share_of_atoms": 0.375, "formation_energy_eV_per_atom": -0.223, "structure_is_from": "the Materials Project"}], "energy_above_that_mixture_meV_per_atom": 70}, "measured": ["Measured on ZnAs (Pbca): band gap 0.9 eV (diffuse reflectance).", "Measured on ZnAs (Pbca): volume 19.49 Å³/atom (300 K, diffraction).", "Measured on ZnAs (Pbca): volume 19.46 Å³/atom (100 K, diffraction)."], "structure": {"cell": {"a": 7.262, "b": 4.221, "c": 5.905, "beta": 114.36}, "sites": [["Zn", "2a", 0, 0, 0], ["Zn", "2a", 0.0356, 0, 0.5199], ["As", "2a", 0.3294, 0, 0.9617], ["As", "2a", 0.344, 0, 0.4048]], "relaxed_in": "r²SCAN", "before_relaxation": {"source": "a calculated one from the Alexandria database", "space_group": "P1", "cell": {"a": 4.245, "b": 4.278, "c": 5.861, "alpha": 69.21, "beta": 70.5, "gamma": 60.46}, "sites": [["Zn", "1a", 0, 0, 0], ["Zn", "1a", 0.0418, 0.8946, 0.5183], ["As", "1a", 0.6732, 0.6706, 0.955], ["As", "1a", 0.7282, 0.5863, 0.4075]]}}, "notes_on_the_results": {"notes": ["DFT reaches this structure both by itself and after a learned potential has taken the relaxation's first steps. No distortion of lower symmetry was looked for, except any that an order of spins or orbitals brings, so the crystal may be unstable against one.", "The crystal's relaxation began in space group P1 with 4 atoms in the primitive cell, and ended within 0.03 Å of the higher symmetry of space group Cm.", "Through its 4 As, each Zn shares corners with 12 Zn (Zn–As–Zn 69 to 122°).", "Another structure of this formula, a measured one (COD 4340532) in space group Pbca, lies 46 meV per atom below the crystal. That structure has a formation energy of −0.198 eV per atom and 19.4 Å³ per atom, and is listed with 16 atoms in its primitive cell. On its own mesh of k-points, that structure's gap is 0.8 eV in r²SCAN (a full calculation, which looks between those k-points, may find it up to 1 eV narrower, or closed).", "No lower state came from starting with parallel spins.", "It has no gap, as the valence and conduction bands overlap, by at least 0.52 eV."]}, "run_times": {"relaxation_and_ground_state": ["The learned potential PET-MAD, first guess at the structure, which DFT may not use (4 atoms): 17 s on 4 vCPUs (Intel Xeon).", "r²SCAN single point, 5 runs (4 atoms): from 17 s (120 k-points, spin-polarised) to 42 s (420 k-points, spin-polarised, light settings) on 4 vCPUs (Intel Xeon), summing to 2.2 min.", "r²SCAN relaxation, 3 runs (4 atoms): from 17 s (500 k-points, 7 steps) to 89 s (2,720 k-points, 6 steps) on 16 vCPUs (Intel Xeon), summing to 2.2 min.", "r²SCAN relaxation (4 atoms, 224 k-points, 6 steps): 32 s on 4 vCPUs (Intel Xeon).", "r²SCAN single point with band energies, 3 runs (4 atoms, 600 k-points): from 23 s (bands at 1,394 k-points) to 39 s (bands at 2,466 k-points) on 16 vCPUs (Intel Xeon), summing to 87 s.", "r²SCAN single point with band energies (4 atoms, 600 k-points, bands at 22 k-points): 41 s on 4 vCPUs (Intel Xeon).", "Together these used 74 vCPU-minutes."]}}